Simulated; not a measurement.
{"formula": "Ti4C2SbSe", "space_group": "P-6m2", "property": "optical response and colour of a metal", "method": {"name": "r²SCAN", "program": "dft", "known_error": "In our tests on 21 metals, its reflectance near 633 nm missed the measured one by 4 percentage points in the median, but by 19 to 28 in copper, TiN and AuAl₂, and in an earlier test by 38 in VN."}, "notes": ["The spectrum is that of independent particles, without local fields or spin–orbit coupling. The free electrons' damping isn't calculated, but taken as 0.1 eV. The transitions between bands are smeared by 0.1 eV, and their lifetimes, which would smooth peaks and dips, are left out.", "A reflectance is a flat surface's at normal incidence, and the colour is that of its mirror reflection in daylight. They and ε are means over polarisations. The film is free-standing and has that mean ε, and the sunlight is AM1.5G. The sphere is far smaller than the wavelength, and a value for a range is a mean over photon energy. The dip is the lowest clear local minimum from 390 to 750 nm, and its place is only rough.", "The lowest plasmon is taken as the first energy at which ε₁ rises through zero with an ε₂ under 2, or under 5 if that zero is sharp. The strongest peak of energy loss can lie far higher. Over 8 eV ε₁ often grazes zero, so the plasmon can be many eV wide, and another zero could have counted. Its energy hasn't been tested against measurement."], "values": {"unscreened_plasma_energy_of_free_electrons_eV": 3.83, "least_unscreened_plasma_energy_over_polarisations_eV": 2.68, "polarisation_of_plasmon_and_onset": "across c", "lowest_plasmon_eV": 20.2, "interband_onset_eV": null, "reflectance_percent": {"450 nm": 37, "550 nm": 49, "633 nm": 55, "650 nm": 56}, "permittivity_at_633_nm": {"ε1": -2.5, "ε2": 17}, "dip_in_reflectance": {"wavelength_nm": 420, "reflectance_percent": 35}, "interband_ε2": {"0.5 eV": 53, "0.75 eV": 38, "1 eV": 37, "1.25 eV": 33, "1.5 eV": 24, "2 eV": 16, "3 eV": 9.2, "5 eV": 13}, "plasmonic_quality_−ε1/ε2_at_633_nm": 0.15, "colour_CIELAB": {"L*": 76, "a*": 2, "b*": 14, "C*": 14}, "sunlight_absorbed_by_an_opaque_piece_percent": 44, "daylight_through_a_10_nm_film_percent": 33, "width_of_hyperbolic_range_eV": 0.0, "absorption_of_a_small_sphere_in_water_um2_per_um3": {"400 to 700 nm": 18, "700 to 1350 nm": 5.1}, "mean_interband_ε2_from_800_to_2500_nm": 35}, "structure": {"cell": {"a": 3.252, "c": 12.382}, "sites": [["Ti", "2g", 0, 0, 0.3525], ["Ti", "2h", "1/3", "2/3", 0.1772], ["C", "2i", "2/3", "1/3", 0.2638], ["Sb", "1a", 0, 0, 0], ["Se", "1d", "1/3", "2/3", 0.5]], "relaxed_in": "r²SCAN", "starting_structure": "a calculated one from the Open Quantum Materials Database"}, "ground_state": {"method": "r²SCAN", "program": "dft", "energy_above_hull_meV_per_atom": 7, "magnetic_order": "none"}, "notes_on_the_results": {"notes": ["The free electrons' plasma energy is 3.83 eV (4.3 across c and 2.7 along c). The plasmon is given for light polarised across c, where the crystal conducts best. That polarisation's ε₁ first rises through zero at 2.44 eV, but with an ε₂ of 9.2 that is too damped to count as a plasmon. The lowest zero that is sharp, or has little loss, is the plasmon at 20.20 eV.", "Up to 8 eV, the mean ε₂ of the transitions between bands has local peaks of 14 at 4.2 eV and 7.7 at 7.4 eV. For light polarised across c, the ε₂ of the transitions between bands is already over 1 at 0.3 eV, the lowest energy that is looked at, so no onset is given. A clear window, in which it stays under 1 just above the plasmon, is looked for only where the plasmon lies under 5 eV.", "At 633 nm, by axis, ε is −5.2 + 15i across c and 2.9 + 20i along c. Depending on the polarisation, it reflects 57% across c and 51% along c, a contrast of 6 points.", "Between 0.5 and 5 eV, a small sphere of it in water absorbs with its most prominent peak at 2.44 eV, where its cross-section for each volume is 22 μm² per μm³ and ε is 0.01 + 9.2i for the polarisation that absorbs most. By 5 eV that cross-section has risen further, to 39. The sphere's plasmon needs ε₁ near −3.5 and a small ε₂.", "From 0.60 eV to 2.43 eV, ε₁ is negative for one polarisation and positive for another, and that is the widest of several such stretches. But to count as hyperbolic it has to be larger in size than ε₂ in both, and no such range is 0.05 eV wide. Within that stretch it comes nearest at 1.44 eV, where ε is −10 + 26i across c and 6.5 + 24i along c."]}, "run_times": {"this_property": ["r²SCAN single point with independent-particle optics (8 atoms, 676 k-points, 101 bands, k·p interpolation between the k-points): 68 s on 4 vCPUs (AMD EPYC)."]}}